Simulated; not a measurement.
{"formula": "Cs2Tl4O7", "space_group": "P-31m", "property": "spin–orbit splittings at the band edges", "method": {"name": "r²SCAN with spin–orbit coupling", "program": "dft", "known_error": "In our tests on 11 semiconductors with no atom heavier than tellurium, r²SCAN's split-off energies were typically 5% under the measured ones (in Carrier and Wei, arXiv:cond-mat/0403409), while its gaps are usually too narrow, and its spin splittings have had only one test against measurement (Sakano et al., arXiv:1205.3005)."}, "notes": ["The bands, and so the gap, were made self-consistent with spin–orbit coupling, with no atom moved.", "The crystal has an inversion, which with time reversal keeps every level twofold, so no band's spins are split."], "caution": "The crystal's structure or ground state is in some doubt; see the notes after the results.", "values": {"r²SCAN_gap_without_the_coupling_eV": 0.4, "r²SCAN_gap_with_the_coupling_eV": 0.34, "valence_top_at": "A", "conduction_bottom_at": "Γ", "valence_spin_splitting_meV": 0, "valence_spin_splitting_coefficient_α_eV_Å": 0, "conduction_spin_splitting_meV": 0, "conduction_spin_splitting_coefficient_α_eV_Å": 0}, "structure": {"cell": {"a": 5.943, "c": 7.633}, "sites": [["Cs", "2c", "1/3", "2/3", 0], ["Tl", "2d", "1/3", "2/3", 0.5], ["Tl", "2e", 0, 0, 0.2809], ["O", "1a", 0, 0, 0], ["O", "6k", 0.3586, 0, 0.3344]], "relaxed_in": "r²SCAN", "starting_structure": "a calculated one, made by putting other elements into a structure from the Materials Project or the Crystallography Open Database and relaxing it with the learned potential PET-OMat"}, "ground_state": {"method": "r²SCAN", "program": "dft", "energy_above_hull_meV_per_atom": 14, "magnetic_order": "none"}, "notes_on_the_results": {"notes": ["Without the coupling, neither edge is a threefold level that lies clear of the other bands, so no split-off energy is given.", "The remaining notes are on the crystal's structure and ground state.", "In r²SCAN, a gap as narrow as this crystal's is often half the real one, or less."]}, "run_times": {"this_property": ["r²SCAN+SOC single point with band energies (13 atoms, 81 k-points, with a search for the band edges over many further k-points): 12 s on 16 vCPUs (Intel Xeon)."]}}